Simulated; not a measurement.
{"formula": "MnO", "space_group": "R-3m", "property": "the elastic constants, and the bulk, shear and Young's moduli", "method": {"name": "small strains, starting from the crystal as relaxed in LDA", "program": "our DFT code", "run_in": "LDA", "as_run": ["Our DFT code strained the relaxed crystal, in LDA."], "by_quantity": ["elastic constant C₁₁, elastic constant C₁₂, elastic constant C₁₃, elastic constant C₃₃, elastic constant C₄₄, elastic constant C₆₆: LDA; in the listed cell's axes, as a mean over any domains of the calculated R-3m structure"], "in_general": "The cell is strained slightly along each independent direction, its atoms are relaxed, and the elastic constants are read from the stresses, in the ground state's own method and magnetic order. The moduli are Hill's means for a dense polycrystal at 0 K. They say how a perfect crystal gives at first, and nothing of when it yields or breaks. Our DFT code, VASP or ABINIT gives the forces and stresses, and our own scripts fit the constants to them. Outside our DFT code they also relax the atoms, and they correct VASP's stress for its cutoff."}, "notes": ["Our DFT code strained the relaxed crystal, in LDA."], "structure": {"cell": {"a": 3.109, "c": 7.094}, "sites": [["Mn", "3a", 0, 0, 0], ["O", "3b", 0, 0, 0.5]], "relaxed_in": "LDA", "starting_structure": "a measured one from the Crystallography Open Database"}, "values": {"bulk_modulus_in_GPa": 178, "shear_modulus_in_GPa": 51, "Young's_modulus_in_GPa": 140}, "notes_on_the_results": {"notes": ["Elastic constants in GPa (atoms relaxed under strains of about 1%, x along a and y in the plane of a and b): C₁₁ = 290, C₁₂ = 166, C₁₃ = 130, C₃₃ = 206, C₄₄ = 39.8, C₁₄ = 3.1.", "A polycrystal, by Hill's mean: bulk modulus 178 GPa, shear modulus 51.0 GPa, Young's modulus 140 GPa, Poisson's ratio 0.37."]}, "run_times": {"this_calculation": ["Our DFT code, LDA relaxation in a fixed cell for the elastic constants, 4 runs (4 atoms, 1,323 k-points, spin-polarised, 1 step): 3 to 15 s each on 16 vCPUs, summing to 36 s.", "Our DFT code, LDA relaxation in a fixed cell for the elastic constants (4 atoms, 1,323 k-points, spin-polarised, 1 step): 3 s on 4 vCPUs (Intel Xeon).", "Together these used 9.8 vCPU-minutes."]}}